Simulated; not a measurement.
{"formula": "GeSi", "space_group": "F-43m", "property": "point defect", "of": {"defect": "Sn on Ge's site"}, "method": {"name": "DD-RSH-CAM supercell at one k-point, with the atoms relaxed from where r²SCAN left them after a search in PBEsol, and corrected for its size, with r²SCAN's changes of energy in a larger supercell of 128 atoms", "program": "VASP 6.6.1, with our DFT code for the band gap and the permittivities, and pydefect 0.10.1 for the correction", "known_error": "This sort of defect wasn't checked systematically, but donors' levels deeper than 0.1 eV were 0.4 eV from measured ones on average, and anion vacancies' 0.2 eV; those tests had no larger supercell and no relaxation in the hybrid. This method failed a later check on impurities of many sorts, though it would have passed without the cases in Ge. It missed 6 of 24 measured levels, and we allowed at most a fifth. With each missed one put at a band edge, it was off by 19% of the gap on average, and a guess of mid-gap by 28%. That leaves out 82 more, which it hadn't settled or hadn't been run for. Of the 17 in hosts other than Ge it missed 3, and was off by 14%, against that guess's 25%."}, "notes": ["VASP then relaxed the perfect cell and one of the defect's structures in DD-RSH-CAM, on the same lattice. The perfect cell's atoms hardly moved. The valence-band top is the perfect cell's highest level, moved by r²SCAN's step from its k-point to the true top, and the gap of 1.0 eV is DD-RSH-CAM's by our DFT code. DD-RSH-CAM's share of exact exchange falls from 100% at short range to 8% at long range, which is the inverse of the crystal's electronic permittivity, and is half way between at 0.4 Å.", "An electron that might trap itself beside it wasn't sought. Only the nearest neighbours are listed, so longer bonds may be left out."], "caution": "Some of these results are doubtful; see the notes after them.", "structure": {"cell": {"a": 5.545}, "sites": [["Ge", "4a", 0, 0, 0], ["Si", "4c", 0.25, 0.25, 0.25]], "relaxed_in": "r²SCAN", "starting_structure": "a calculated one from the Materials Project"}, "values": {"host_band_gap_eV": 1.01, "stable_charges": [0], "transition_levels": []}, "ground_state": {"method": "r²SCAN", "program": "our DFT code", "energy_above_hull_meV_per_atom": 13, "magnetic_order": "none"}, "notes_on_the_results": {"notes": ["Charges from +2 to −2 were calculated, in a supercell of 54 atoms whose images lie 11.8 Å apart. There, at one mean-value k-point, away from Γ, VASP relaxed 15 defect structures with PBEsol, and then, with r²SCAN, the best at each charge that the defect held. A relaxation stops, often at its first step in the second functional, once it is predicted to gain under 4 meV more in the first or 8 meV in the second, and that gain is counted. One that runs out of steps may have up to 50 meV left. The size correction (after Kumagai and Oba) uses a static permittivity of 13.0.", "With r²SCAN, VASP also relaxed the states that are stable or nearly so in a larger supercell, of 128 atoms whose images lie 15.7 Å apart, and corrected them likewise. That changed their energies by −0.04 eV at 0. DD-RSH-CAM wasn't run in that cell, and its energies at those charges are given the same changes.", "The defect is neutral at every Fermi level, with no level found in the gap. No positive state was found to be stable in the gap. No negative state was found to be stable in the gap.", "Counting from the valence-band top, the study from r²SCAN's energies, in HSE06's gap of 1.1 eV, has no level in the gap.", "At a charge of 0, it has 4 Si at 2.52 Å, where Ge had 4 Si at 2.40 Å.", "The defect's own relaxation in DD-RSH-CAM gained 0.00 eV at 0.", "Another form of this crystal is 5 meV per atom lower, so this one may be unstable to a distortion that this supercell can't hold.", "The functionals r²SCAN, HSE06 and DD-RSH-CAM agree that this defect stays neutral, with no donor or acceptor level. These results aren't independent: each hybrid starts from r²SCAN's structures and spins and tries no other charge, and r²SCAN takes HSE06's band edges.", "Across a series of dopants on Ge's site in this crystal, r²SCAN, HSE06 and DD-RSH-CAM mostly agree on the trend of the levels that all three give as values. Among 18 dopants, 131 pairs of those levels have the same charges and lie at least 5% of the gap apart in some functional, and all three put 125 of these pairs in the same order. That leaves out any level that one of them doesn't settle, on which they may agree less. On whether a dopant can turn positive, negative, both or neither anywhere in the gap, they agree for 22 of the 24 whose stable charges all three give.", "The remaining notes are on the crystal's structure and ground state.", "At its size, the gap in r²SCAN is typically 20 to 40% too narrow, by our tests, and can be under half the real one."]}, "run_times": {"this_property": ["Our DFT code, r²SCAN DFPT permittivity and Born charges with their ground state (2 atoms, 7×7×7 k-mesh, 10×10×10 k-mesh for the density and further k-points of its own for the field's response): 20 s on 4 vCPUs (Intel Xeon Platinum 8488C).", "Our DFT code, RPA@r²SCAN dielectric matrix at one q-point with its ground state (2 atoms, 2×2×2 k-mesh, 383 empty bands, 150 eV screening cutoff): 2 s on 4 vCPUs (AMD EPYC).", "Our DFT code, DD-RSH-CAM single point (2 atoms, 7×7×7 k-mesh): 4 s on 16 vCPUs (AMD EPYC).", "Our DFT code, DD-RSH-CAM's screened stand-in single point with band energies (2 atoms, 7×7×7 k-mesh, bands at 3 k-points): 7 s on 16 vCPUs (AMD EPYC).", "Our DFT code, r²SCAN single point (2 atoms, 6×6×6 k-mesh): 2 s on 4 vCPUs (AMD EPYC 9R05).", "Our DFT code, HSE06 single point with band energies (2 atoms, 7×7×7 k-mesh, bands at 3 k-points): 6 s on 16 vCPUs (AMD EPYC).", "Our DFT code, r²SCAN single point with band energies (2 atoms, 432 k-points, bands at 4 k-points): 3 s on 4 vCPUs (Intel Xeon 6975P-C).", "Our DFT code, r²SCAN DFPT Γ-point phonons, permittivity and Born charges with their ground state (2 atoms, 7×7×7 k-mesh, 10×10×10 k-mesh for the density and further k-points of its own for the field's response): 12 s on 4 vCPUs (Intel Xeon 6975P-C).", "pydefect, finite-size charge corrections, 12 runs: 1 to 3 s each on 4 vCPUs (AMD EPYC), summing to 23 s.", "Its runs, timed or not, include those on the perfect crystal, and the semilocal search for the defect's structures."]}}